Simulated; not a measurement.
{"formula": "TmIr3B2", "space_group": "P6/mmm", "property": "Mössbauer parameters", "of": {"nucleus": "193Ir"}, "method": {"name": "r²SCAN", "program": "our DFT code", "known_error": "These runs use's own PAW data, which differ from the ground state's."}, "notes": ["Spin–orbit coupling is left out, which can move the gradients at and beside Ir. In our tests it moved some heavy elements' by next to nothing, and Bi's in Bi₂Se₃ by over half.", "The remaining notes are on the crystal's structure and ground state.", "Tm is calculated as trivalent, with its 4f electrons held in the core, so their moment and levels are left out. Its PAW file is pslibrary's, regenerated with an added f projector that was set by agreement with VASP.", "The ground state's values with spin–orbit coupling are our DFT code's without it, plus the changes that VASP finds in r²SCAN, since our DFT code can't add it with our PAW files that hold 4f electrons in the core."], "values": {"sites": {"Ir": {"isomer_shift_mm_per_s": 0.02, "quadrupole_splitting_mm_per_s": 2.77, "Vzz_1e21_V_per_m2": 17.2, "asymmetry": 0.51, "Vzz_axis": "along c"}}}, "structure": {"cell": {"a": 5.42, "c": 3.112}, "sites": [["Tm", "1a", 0, 0, 0], ["Ir", "3g", 0.5, 0, 0.5], ["B", "2c", "1/3", "2/3", 0]], "relaxed_in": "r²SCAN", "starting_structure": "a calculated one from the Materials Project"}, "ground_state": {"method": "r²SCAN", "program": "our DFT code", "energy_above_hull_meV_per_atom": 5, "magnetic_order_without_4f_moments": "none"}, "notes_on_the_results": {"notes": ["The parameters are for atoms at rest. Velocities are for the γ ray of 73 keV. The splitting has the sign of eQVzz, for the ground level's tabulated quadrupole moment Q of +751 mb (Stone, IAEA, INDC(NDS)-0833, 2021).", "By Löwdin's projections in our DFT code, Ir's d orbitals hold 7.86 electrons, and dxy + dx²−y² − (dxz + dyz)/2 − dz² is +0.07, with z along the axis of Vzz. These counts move charge from anions to cations, so they compare only between sites with like neighbours, and to about 0.03 electron. A positive imbalance makes Vzz more positive, but uneven p orbitals, which aren't counted, often outweigh it.", "The isomer shift is against Ir metal, from the density at the nucleus by a straight line that is fitted to the measured shifts of 7 sites. So few sites make the known error itself unsure, and five of them are complex ions, which we calculated in salts of our own choice. Any hyperfine field from the 4f moments of Tm is left out."]}, "run_times": {"this_property": ["Our DFT code, r²SCAN single point with electric field gradients (6 atoms, 5,850 k-points): 60 s on 4 vCPUs (Intel Xeon).", "Our DFT code, r²SCAN single point with electric field gradients on a coarser k-mesh as a check (6 atoms, 2,880 k-points): 10 s on 4 vCPUs (Intel Xeon).", "Our DFT code, r²SCAN single point (6 atoms, 1,296 k-points): 9 s on 4 vCPUs (AMD EPYC).", "Together these used 5.3 vCPU-minutes."]}}